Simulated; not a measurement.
{"formula": "Ag3NiCl8", "space_group": "C2/m", "property": "one free layer's structure and bands, and the energy to peel it off the crystal", "method": {"name": "r²SCAN+U+rVV10 (U = 2.4 eV on Ni)", "program": "dft", "known_error": "Layers with moments or a Hubbard U are all but untested against measurement, and in our tests of r²SCAN+rVV10 on others its exfoliation energies lay within the wide scatter of measurements for three crystals and 35% under the one measurement for a fourth, and of gapless layers only graphene has been compared, whose work function it put 0.3 eV too low."}, "notes": ["The layer's gap and levels depend on the Hubbard U, and on the program: in our tests on three such layers, two programs' gaps differed by 0.03 to 0.5 eV.", "The layer's values leave out spin–orbit coupling.", "The free layer keeps the order of spins that it has within the crystal, though the crystal as a whole is antiferromagnetic, and no other was tried.", "The shortest contact between the crystal's layers is Cl–Cl.", "The layer was relaxed with about 14 Å of vacuum between its images, keeping its symmetry, and wasn't tested for distortions or unstable vibrations. Its cell is converged to about 0.3% by its stress, with any steps made between relaxations in fixed cells.", "The space group and the ground state are the bulk crystal's, as are the sizes of the errors in the later notes, though their warnings about the method hold for the layer too.", "The remaining notes are on the crystal's structure and ground state.", "r²SCAN+U+rVV10 can choose the wrong magnetic order, or give one to a crystal that really has none."], "caution": "The crystal's structure or ground state is in some doubt; see the notes after the results.", "values": {"exfoliation_energy_meV_per_Å2": 14.1, "exfoliation_energy_meV_per_atom": 57, "layer_band_gap_eV": 0.0, "layer_states_at_fermi_level_per_eV_per_atom": 0.36, "layer_work_function_eV": 7.01, "layer_magnetic_order": "ferromagnetic", "layer_net_moment_μB_per_formula_unit": 4.78, "layer_thickness_between_outermost_nuclei_Å": 3.02, "layer_strain_when_freed_percent": {"least": -0.5, "greatest": 0.0}, "layer_spacing_in_the_crystal_Å": 5.68, "shortest_contact_between_layers_Å": 3.43}, "structure": {"free_layer": {"layer_group_in_its_standard_setting": "c2/m11", "cell": {"a": 7.035, "b": 7.66, "gamma": 117.34}, "columns": ["element", "x", "y", "height_Å", "moment_within_its_sphere_μB"], "atoms": [["Ag", 0.0, 0.0, 0.0, 0.35], ["Ag", 0.0, 0.5, 0.0, 0.38], ["Ag", 0.5, 0.5, 0.0, 0.38], ["Ni", 0.5, 0.0, 0.0, 1.68], ["Cl", 0.1924, 0.3847, -1.511, 0.25], ["Cl", 0.1948, 0.879, -1.438, 0.16], ["Cl", 0.6843, 0.879, -1.438, 0.16], ["Cl", 0.6569, 0.3138, -1.283, 0.27], ["Cl", 0.3431, 0.6862, 1.283, 0.27], ["Cl", 0.3157, 0.121, 1.438, 0.16], ["Cl", 0.8052, 0.121, 1.438, 0.16], ["Cl", 0.8076, 0.6153, 1.511, 0.25]], "relaxed_in": "r²SCAN+U+rVV10 (U = 2.4 eV on Ni)"}, "bulk_crystal": {"cell": {"a": 13.603, "b": 7.07, "c": 6.874, "beta": 124.26}, "sites": [["Ag", "2a", 0, 0, 0], ["Ag", "4e", 0.25, 0.25, 0], ["Ni", "2b", 0, 0.5, 0], ["Cl", "4i", 0.2652, 0, 0.2606], ["Cl", "4i", 0.2788, 0, 0.7736], ["Cl", "8j", 0.0105, 0.255, 0.2518]], "relaxed_in": "r²SCAN+U+rVV10 (U = 2.4 eV on Ni)", "starting_structure": "a calculated one from the Alexandria database"}}, "ground_state": {"method": "r²SCAN+U+rVV10", "program": "dft", "energy_above_hull_meV_per_atom": 16, "magnetic_order": "antiferromagnetic"}, "notes_on_the_results": {"notes": ["Its electrons with a Hubbard U keep the orbitals that they fill in the crystal.", "The remaining notes are on the crystal's structure and ground state.", "The crystal comes out as a metal with its U, which suits insulators: a U favours moments, and an order of charges or orbitals that would open a gap can be missed."]}, "run_times": {"this_property": ["r²SCAN+U+rVV10 single point, 11 runs (spin-polarised): from 37 s (12 atoms, 64 k-points, cell with vacuum) to 9.2 min (24 atoms, 384 k-points) on 16 vCPUs (Intel Xeon), summing to 59 min.", "r²SCAN+U+rVV10 relaxation in a fixed cell, 4 runs (12 atoms, 64 k-points, spin-polarised, cell with vacuum, 4 steps): 67 s to 1.9 min each on 16 vCPUs (Intel Xeon), summing to 6.2 min.", "r²SCAN+U+rVV10 single point with band energies, 3 runs (12 atoms, 64 k-points, spin-polarised, cell with vacuum): from 76 s (bands at 102 k-points) to 2.1 min (bands at 30 k-points) on 16 vCPUs, summing to 5.3 min.", "Together these used 19 vCPU-hours."]}}